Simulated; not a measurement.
{"formula": "NiCo4VS8", "space_group": "R3m", "property": "magnetic ground state among collinear orders", "method": {"name": "r²SCAN", "program": "dft", "known_error": "On insulators without a U in our tests, it told rightly whether a magnet has a net moment or is an antiferromagnet in 124 of 135, missed measured ordered moments by 0.4 μB on average, and gave an order to 9 of 22 that really have none. Its competing phases and elements may have used any of our builds. Put on one zero, their energies agreed within 0.13 meV per atom in nine of ten, but about one magnetic run in fifty ended in another state."}, "notes": ["The moments are spins alone, and a site's is that within a sphere whose radius is about 0.4 of its atom's shortest bond.", "A label such as Co1 counts that element's sites, in the structure's order.", "r²SCAN's large moments can open a gap in a chalcogenide or pnictide of Fe, Co or Ni that is really a metal, as FeSe is, though a real gap may also be over twice as wide."], "caution": "Some of these results are doubtful; see the notes after them.", "values": {"magnetic_order": "antiferromagnetic", "kind_of_order_is_decided_in_this_method": false, "net_moment_μB_per_formula_unit": 0.0, "site_moments_μB": {"Co1": [2.06, -2.06], "V": [0.09, -0.09], "S1": [0.03, -0.03]}, "list_of_orders": [{"order": "the ground state's order (spins opposed in 2/3 of the Co1–Co1 pairs at 6.57 Å)", "energy_meV_per_magnetic_atom": -18.2}, {"order": "spins opposed in 1/3 of the Co1–Co1 pairs at 6.57 Å", "energy_meV_per_magnetic_atom": -10.0}, {"order": "spins opposed in all of the Co1–V pairs at 5.67 Å and all of the Co1–Co1 pairs at 6.57 Å (0.2 μB on V)", "energy_meV_per_magnetic_atom": -2.8}, {"order": "parallel spins (0.5 μB on V)", "energy_meV_per_magnetic_atom": 0}]}, "structure": {"cell": {"a": 6.792, "c": 15.789}, "sites": [["Ni", "3a", 0, 0, 0], ["Co", "3a", 0, 0, 0.2437], ["Co", "9b", 0.1697, 0.8303, 0.4551], ["V", "3a", 0, 0, 0.6521], ["S", "3a", 0, 0, 0.3834], ["S", "3a", 0, 0, 0.864], ["S", "9b", 0.1661, 0.8339, 0.7149], ["S", "9b", 0.1839, 0.8161, 0.2041]], "relaxed_in": "r²SCAN", "starting_structure": "a calculated one from the Alexandria database"}, "ground_state": {"method": "r²SCAN", "program": "dft", "energy_above_hull_meV_per_atom": 29}, "notes_on_the_results": {"notes": ["By their coarse meshes of k-points, the list's energies can be several meV off.", "The magnetic order is undecided, since the states that were compared may fill their orbitals differently. The values are for the one that ends lowest. Spins are opposed in 2/3 of the Co1–Co1 pairs at 6.56 Å and in 2/3 at 6.79 Å. The spins form alternating (012) layers, 4.7 Å apart.", "This is the lowest state found from 18 collinear starts. The list's distances and energies, per magnetic atom, are from rougher runs with fewer k-points, on the structure relaxed from parallel spins. With the two compared states relaxed and with the full k-points, this state lies 20 meV per magnetic atom below parallel spins. The list leaves out further states, from −2.8 up. The atoms that count as magnetic here are 1/4 of the Co.", "This order drops a symmetry axis through the Co and V ions, whose partly filled d level can then take a filling of its orbitals that parallel spins may have missed. So its difference from parallel spins may not be a coupling of the spins, and the order is in doubt."]}}